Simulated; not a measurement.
{"formula": "V2Rh3", "space_group": "Immm", "property": "Bader charges", "method": {"name": "r²SCAN, with Bader's analysis of the density", "program": "our DFT code", "known_error": "In our tests on over 100 crystals, our DFT code's and VASP's mean charges of an element differed by 0.01 e in the median, and by about 0.3 e at most, in perchlorates, where our DFT code's match a calculation with all the electrons."}, "notes": ["Sites are numbered by element in the order of the structure's list, and are given only where an element's atoms differ by 0.05 e or more.", "A Bader charge is not an oxidation state: in a salt it's usually smaller, and in an alloy it also counts how the atoms share the space.", "Our own script averages the atoms' charges, and gives any maximum of the density on a bond between two like atoms of a non-metal or metalloid to those atoms.", "Electrons between the atoms, as in an electride, count as an atom's unless the density has a maximum there."], "values": {"mean_charges_e": {"V": 1.15, "Rh": -0.77}, "charges_of_unlike_sites_e": {"Rh1": -0.96, "Rh2": -0.67}, "mean_basin_volumes_Å3": {"V": 9.5, "Rh": 16.2}}, "structure": {"cell": {"a": 2.728, "b": 3.556, "c": 13.955}, "sites": [["V", "4i", 0, 0, 0.3945], ["Rh", "2a", 0, 0, 0], ["Rh", "4i", 0, 0, 0.1932]], "relaxed_in": "r²SCAN", "starting_structure": "a calculated one from the Alexandria database"}, "ground_state": {"method": "r²SCAN", "program": "our DFT code", "energy_above_hull_meV_per_atom": 52, "magnetic_order": "none"}, "run_times": {"this_property": ["Our DFT code, r²SCAN single point with Bader charges (5 atoms, 1,296 k-points): 17 s on 4 vCPUs (AMD EPYC)."]}}